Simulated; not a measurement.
{"material": "amorphous Si₄₉Y₃₀B₂₁ oxide", "family": "silicate glasses and oxynitrides", "design": {"base": "Si", "second": "B", "second_percent": 21, "third": "Y", "third_percent": 30, "fourth": null, "fourth_percent": 0, "nitrogen": 0}, "nominal_atomic_percent": {"B": 7.65, "O": 63.57, "Si": 17.85, "Y": 10.93}, "method": "One cell of this glass, which learned potentials quenched from the melt and DFT then relaxed. One cell's values scatter about the glass's. Springs kept the hot anions from pairing. So fast a quench leaves more disorder than a real glass has, and the composition may really crystallise or unmix. VASP then calculated the cells in r²SCAN+rVV10 at one k-point, without spin. A learned potential proposes how the ions follow a strain or a field, and directions in which it slides are pinned. That can leave one cell's modulus a fifth too high. The moduli are Voigt's averages, an upper bound. Neighbours are counted within 1.32 times the cation's usual distance to its three nearest anions, and their means are over the cations. The mean bond length averages each kind of bond's median. The formation energy is from the elements' crystals and molecules, with no correction. The electrons' responses are plain r²SCAN's. The spectrum is of independent electrons on a finer mesh, with the empty bands raised by HSE06's shift. Tauc's line is fitted where α is 30,000 to 200,000 per cm, and no gap is given where it ends well below the cells' lowest transitions. The index is at 633 nm, from ε∞ in a finite field, with that spectrum's dispersion.", "check_against_measurements": {"summary": "Against measurements on dense films and bulk glasses of oxides and oxynitrides, this method's mean error, and its root-mean-square error in a change, were: density 1% low and 5% (45 cases); Young's modulus 18% low and 21% (29 cases); index 1% high and 3% (34 cases); dielectric constant κ 3% low and 37% (76 cases); Tauc gap 13% low and 23% (31 cases, and 1 with no value). Over amorphous materials of all sorts, they were 1% high and 2% for 50 bond lengths, and 1% high and 13% for 53 coordination numbers. No formation energy or thermal conductivity was compared.", "properties": {"density": {"bar": "met", "least_change_taken_as_resolved": "12%"}, "Young's modulus": {"bar": "missed, with an error in a change of 21% (23% among films), against a bar of 11% and 64% for predicting no change", "least_change_taken_as_resolved": "26%"}, "refractive index": {"bar": "missed, with an error in a change of 4.1% among films, against a bar of 3.5% and 19% for predicting no change", "least_change_taken_as_resolved": "7%"}, "dielectric constant κ": {"bar": "missed, with an error in a change of 37% (45% among films), against a bar of 15% and 90% for predicting no change", "least_change_taken_as_resolved": "57%"}, "Tauc gap": {"bar": "missed, with an error in a change of 23%, against a bar of 9% and 39% for predicting no change", "least_change_taken_as_resolved": "26%"}, "mean bond length": {"bar": "missed, with an error in a change of 2.7% among films, against a bar of 2% and 22% for predicting no change", "least_change_taken_as_resolved": "4%"}, "mean coordination number": {"bar": "missed, with an error in a change of 13% (15% among films), against a bar of 10% and 69% for predicting no change", "least_change_taken_as_resolved": "17%"}}}, "atoms_in_the_cell": {"B": 7, "O": 63, "Si": 18, "Y": 11}, "density_g_per_cm3": 3.202, "youngs_modulus_gpa": 74.161, "mean_coordination": 4.667, "mean_bond_length_angstrom": 1.905, "formation_energy_ev_per_atom": -3.163, "static_dielectric_constant": 6.985, "refractive_index": 1.641, "tauc_gap_ev": 6.783, "bulk_modulus_gpa": 49.1, "shear_modulus_gpa": 29.705, "electronic_dielectric_constant": 2.651, "hse06_gap_between_levels_at_gamma_ev": 6.264, "failures": [], "structure_from_the_learned_potential": {"cubic_cell_side_angstrom": 11.01, "positions_angstrom": {"B": [[4.183, 10.516, 4.992], [6.041, 6.144, 4.985], [6.08, 1.584, 10.302], [3.962, 5.716, 6.413], [8.592, 1.026, 6.869], [0.103, 5.575, 1.477], [1.686, 5.793, 7.445]], "O": [[8.997, 2.991, 3.783], [5.967, 1.534, 8.966], [7.284, 0.949, 6.547], [10.241, 5.906, 5.283], [0.76, 9.241, 9.967], [1.376, 0.578, 2.543], [10.389, 4.911, 9.477], [1.651, 3.923, 4.682], [3.332, 3.168, 9.184], [0.902, 4.577, 7.299], [4.477, 4.819, 7.309], [6.778, 10.594, 2.44], [10.946, 9.164, 1.572], [4.179, 4.724, 2.982], [6.115, 2.754, 10.983], [4.123, 10.256, 6.371], [3.135, 2.088, 3.694], [9.136, 0.697, 2.708], [0.902, 6.977, 7.69], [9.13, 9.82, 9.76], [10.895, 10.053, 4.591], [9.44, 7.099, 10.107], [3.378, 9.915, 4.179], [2.305, 0.831, 9.181], [8.001, 8.496, 0.836], [2.487, 5.612, 8.739], [2.008, 2.363, 0.402], [9.421, 7.538, 3.37], [3.185, 2.186, 6.305], [6.548, 4.583, 1.766], [9.73, 3.345, 7.309], [5.775, 2.597, 3.371], [8.382, 2.746, 1.158], [5.075, 0.51, 4.565], [9.483, 0.997, 5.764], [0.863, 1.582, 5.236], [7.131, 8.331, 9.41], [2.616, 5.977, 6.303], [9.013, 0.828, 8.136], [9.824, 5.339, 1.062], [4.45, 7.696, 7.688], [0.575, 2.646, 9.146], [3.243, 7.68, 10.736], [10.853, 2.604, 1.819], [3.049, 7.746, 2.435], [0.925, 7.542, 4.329], [7.815, 9.652, 4.6], [6.47, 5.039, 4.317], [4.523, 0.719, 1.892], [2.356, 9.77, 0.982], [4.923, 9.229, 0.943], [6.233, 0.318, 10.924], [4.948, 10.047, 8.691], [0.333, 0.437, 0.217], [6.452, 9.25, 6.786], [6.851, 7.185, 5.25], [0.38, 10.492, 6.98], [1.095, 5.885, 0.666], [7.878, 4.788, 10.509], [4.667, 6.202, 5.319], [8.857, 8.37, 6.671], [0.312, 5.559, 2.871], [4.894, 5.333, 9.841]], "Si": [[9.354, 2.267, 2.38], [10.971, 0.271, 5.615], [0.963, 1.526, 1.373], [4.546, 1.487, 3.311], [10.585, 6.642, 3.897], [8.469, 8.44, 10.338], [2.28, 2.476, 5.027], [3.855, 4.712, 8.835], [5.688, 4.267, 3.097], [7.565, 8.564, 5.757], [0.806, 9.867, 0.439], [4.913, 9.167, 7.338], [3.427, 8.524, 1.085], [2.061, 2.3, 9.797], [7.242, 3.733, 0.596], [9.322, 5.52, 10.542], [5.658, 10.671, 1.334], [10.837, 3.878, 8.303]], "Y": [[7.487, 0.839, 4.296], [5.187, 7.444, 9.758], [8.848, 9.427, 2.53], [2.612, 5.884, 3.796], [10.889, 0.121, 8.996], [10.444, 3.756, 5.292], [1.543, 9.504, 3.22], [1.211, 7.058, 9.9], [7.214, 10.545, 8.68], [4.068, 1.093, 7.903], [10.901, 8.244, 6.261]]}}, "structure_relaxed_by_dft": {"cubic_cell_side_angstrom": 11.001, "positions_angstrom": {"B": [[4.172, 10.509, 4.977], [6.06, 6.141, 4.988], [6.074, 1.581, 10.293], [3.97, 5.724, 6.405], [8.571, 1.032, 6.864], [0.093, 5.559, 1.486], [1.694, 5.787, 7.433]], "O": [[8.987, 3.001, 3.775], [5.964, 1.533, 8.953], [7.26, 0.956, 6.539], [10.228, 5.922, 5.308], [0.76, 9.225, 9.949], [1.381, 0.572, 2.55], [10.389, 4.914, 9.461], [1.642, 3.927, 4.672], [3.349, 3.162, 9.182], [0.903, 4.573, 7.284], [4.481, 4.819, 7.301], [6.777, 10.601, 2.439], [10.931, 9.148, 1.564], [4.181, 4.729, 2.977], [6.101, 2.744, 10.987], [4.1, 10.249, 6.36], [3.132, 2.093, 3.685], [9.14, 0.701, 2.706], [0.913, 6.977, 7.686], [9.117, 9.821, 9.783], [10.875, 10.039, 4.582], [9.432, 7.095, 10.104], [3.376, 9.898, 4.161], [2.314, 0.825, 9.16], [7.982, 8.468, 0.85], [2.492, 5.594, 8.732], [2.028, 2.351, 0.408], [9.409, 7.545, 3.389], [3.167, 2.179, 6.295], [6.556, 4.591, 1.762], [9.729, 3.324, 7.301], [5.775, 2.6, 3.357], [8.377, 2.739, 1.146], [5.066, 0.516, 4.556], [9.462, 0.997, 5.754], [0.85, 1.585, 5.218], [7.129, 8.322, 9.397], [2.621, 5.977, 6.289], [8.997, 0.824, 8.13], [9.812, 5.315, 1.051], [4.418, 7.684, 7.685], [0.59, 2.652, 9.147], [3.248, 7.66, 10.732], [10.851, 2.602, 1.814], [3.045, 7.734, 2.437], [0.926, 7.526, 4.327], [7.8, 9.654, 4.604], [6.475, 5.032, 4.314], [4.517, 0.721, 1.879], [2.355, 9.754, 0.976], [4.925, 9.219, 0.952], [6.231, 0.308, 10.906], [4.935, 10.033, 8.684], [0.341, 0.434, 0.22], [6.422, 9.24, 6.776], [6.888, 7.166, 5.267], [0.372, 10.5, 6.975], [1.101, 5.889, 0.695], [7.871, 4.773, 10.481], [4.686, 6.217, 5.321], [8.848, 8.414, 6.703], [0.276, 5.532, 2.888], [4.908, 5.33, 9.841]], "Si": [[9.349, 2.272, 2.374], [10.946, 0.276, 5.601], [0.974, 1.521, 1.376], [4.541, 1.492, 3.297], [10.567, 6.637, 3.906], [8.458, 8.433, 10.344], [2.267, 2.475, 5.013], [3.871, 4.705, 8.831], [5.692, 4.269, 3.091], [7.559, 8.568, 5.767], [0.804, 9.851, 0.432], [4.883, 9.156, 7.327], [3.431, 8.513, 1.088], [2.078, 2.292, 9.791], [7.233, 3.73, 0.588], [9.312, 5.512, 10.523], [5.658, 10.665, 1.329], [10.836, 3.87, 8.293]], "Y": [[7.473, 0.85, 4.291], [5.186, 7.439, 9.745], [8.835, 9.428, 2.535], [2.598, 5.869, 3.782], [10.868, 0.122, 8.993], [10.428, 3.771, 5.287], [1.532, 9.482, 3.22], [1.219, 7.043, 9.897], [7.209, 10.532, 8.67], [4.077, 1.094, 7.882], [10.887, 8.225, 6.265]]}}, "run_times": ["melt and quench on the learned potential PET-MAD-S 1.6 (with VASP's single points, to correct its pressure), 6 runs (96 to 104 atoms): 2,963 to 4,777 s each on 4 vCPUs (AMD EPYC, Intel Xeon).", "r²SCAN+rVV10 relaxation in VASP, 6 runs (96 to 104 atoms): 396 to 766 s each on 16 vCPUs (AMD EPYC).", "r²SCAN response to a field in VASP, 4 runs (96 to 104 atoms): 1,281 to 2,019 s each on 16 vCPUs (AMD EPYC).", "r²SCAN+rVV10 force constants in VASP, 4 runs (96 to 104 atoms): 467 to 802 s each on 16 vCPUs (AMD EPYC).", "r²SCAN+rVV10 elastic constants in VASP, 6 runs (96 to 104 atoms): 717 to 1,275 s each on 16 vCPUs (AMD EPYC).", "HSE06 levels in VASP, 4 runs (96 to 104 atoms): 206 to 394 s each on 16 vCPUs (AMD EPYC, Intel Xeon).", "r²SCAN optical spectrum in VASP, 4 runs (96 to 104 atoms): 670 to 805 s each on 16 vCPUs (AMD EPYC, Intel Xeon).", "r²SCAN response to a field in VASP (again, by damped steps, as the Born charges had missed their sum rule) (99 atoms): 2,436 s on 16 vCPUs (AMD EPYC)."]}